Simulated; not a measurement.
{"formula": "Zr2ON2", "space_group": "P1", "property": "elastic stiffness", "method": {"name": "r²SCAN, from the stresses under strains of about 1% with the atoms relaxed, at 0 K", "program": "dft", "known_error": "In our tests of r²SCAN on semiconductors and insulators without moments, the bulk modulus was typically 6% from the measured one (167 crystals), and the shear modulus 4%, mostly too high (57)."}, "notes": ["The constants are the independent ones, in Voigt's notation, with x along a and y in the plane of a and b.", "The first three moduli are a polycrystal's, as Hill's means of Reuss's and Voigt's bounds, and they give the sound speeds and the Debye temperature. The hydrostatic bulk modulus is a single crystal's, in the limit of zero pressure. The minimum conductivity is Cahill's estimate of what vibrations alone would carry in the same solid fully disordered, at high temperature, and isn't the crystal's.", "An elastically stable crystal can still have unstable vibrations.", "The remaining notes are on the crystal's structure and ground state.", "The gap in r²SCAN is typically 20 to 30% too narrow, by our tests."], "values": {"bulk_modulus_GPa": 212, "shear_modulus_GPa": 99.3, "young_modulus_GPa": 258, "poisson_ratio": 0.3, "elastically_stable": true, "elastic_constants_GPa": {"C11": 356, "C12": 139, "C13": 142, "C22": 348, "C23": 147, "C33": 348, "C44": 98.9, "C55": 95.7, "C66": 95.8, "C14": -0.5, "C15": 0.0, "C16": 1.3, "C24": 0.6, "C25": 0.4, "C26": -7.0, "C34": -0.3, "C35": -0.9, "C36": 7.5, "C45": 5.2, "C46": -0.1, "C56": -0.5}, "density_g_per_cm3": 5.76, "hydrostatic_bulk_modulus_GPa": 212, "bulk_modulus_bounds_GPa": [212, 212], "shear_modulus_bounds_GPa": [99.1, 99.6], "universal_anisotropy_index": 0.03, "bulk_over_shear_modulus": 2.13, "young_moduli_along_x_y_z_GPa": [276, 264, 262], "linear_compressibilities_along_x_y_z_per_TPa": [1.57, 1.59, 1.56], "longitudinal_sound_speed_km_per_s": 7.73, "transverse_sound_speed_km_per_s": 4.15, "mean_sound_speed_km_per_s": 4.64, "debye_temperature_K": 586, "minimum_lattice_thermal_conductivity_W_per_m_K": 1.6}, "structure": {"cell": {"a": 8.782, "b": 8.783, "c": 8.784, "alpha": 109.57, "beta": 109.39, "gamma": 109.36}, "sites": [["Zr", "1a", 0, 0, 0], ["Zr", "1a", 0.0104, 0.5157, 0.4976], ["Zr", "1a", 0.0367, 0.2867, 0.815], ["Zr", "1a", 0.2221, 0.2602, 0.5342], ["Zr", "1a", 0.2483, 0.0414, 0.7739], ["Zr", "1a", 0.2697, 0.5547, 0.3024], ["Zr", "1a", 0.2926, 0.8314, 0.0344], ["Zr", "1a", 0.4681, 0.79, 0.7509], ["Zr", "1a", 0.4993, 0.5716, 0.0643], ["Zr", "1a", 0.5107, 0.0771, 0.5663], ["Zr", "1a", 0.5518, 0.301, 0.3208], ["Zr", "1a", 0.7228, 0.7599, 0.5411], ["Zr", "1a", 0.7461, 0.0403, 0.2719], ["Zr", "1a", 0.7674, 0.5502, 0.784], ["Zr", "1a", 0.8, 0.3372, 0.0408], ["Zr", "1a", 0.9835, 0.8044, 0.2564], ["O", "1a", 0.0207, 0.2747, 0.056], ["O", "1a", 0.2421, 0.5763, 0.0449], ["O", "1a", 0.2894, 0.0885, 0.0564], ["O", "1a", 0.4849, 0.3207, 0.5489], ["O", "1a", 0.5301, 0.0827, 0.8349], ["O", "1a", 0.711, 0.5328, 0.0157], ["O", "1a", 0.7726, 0.8161, 0.3299], ["O", "1a", 0.9841, 0.282, 0.558], ["N", "1a", 0.0279, 0.5864, 0.2923], ["N", "1a", 0.0299, 0.7701, 0.0243], ["N", "1a", 0.2133, 0.7766, 0.7533], ["N", "1a", 0.2277, 0.0012, 0.5138], ["N", "1a", 0.2695, 0.5103, 0.5239], ["N", "1a", 0.3021, 0.3198, 0.818], ["N", "1a", 0.4815, 0.4972, 0.2683], ["N", "1a", 0.4958, 0.818, 0.5155], ["N", "1a", 0.5175, 0.0374, 0.3185], ["N", "1a", 0.5288, 0.8017, 0.0162], ["N", "1a", 0.7254, 0.783, 0.7995], ["N", "1a", 0.7443, 0.2676, 0.2343], ["N", "1a", 0.79, 0.3046, 0.7751], ["N", "1a", 0.7991, 0.5514, 0.5578], ["N", "1a", 0.9849, 0.0138, 0.7388], ["N", "1a", 0.9956, 0.0602, 0.2522]], "relaxed_in": "r²SCAN", "starting_structure": "a calculated one from the Materials Project"}, "ground_state": {"method": "r²SCAN", "program": "dft", "energy_above_hull_meV_per_atom": 0, "magnetic_order": "none"}, "run_times": {"this_property": ["r²SCAN relaxation in a fixed cell for the elastic constants, 13 runs (40 atoms, 48 k-points): from 37 s to 3.3 min (both of those: 5 steps) on 16 vCPUs, summing to 22 min."]}}